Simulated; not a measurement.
{"property": "how strain changes a hop's barrier", "host": "zinc-blende ZnSe", "formula": "ZnSe", "defect": "an interstitial Cr", "symbol": "Cr_i", "method": "Plane-wave PAW DFT, in a supercell of 256 sites with one k-point away from Γ, Gaussian smearing of 0.01 eV and no symmetry, at 0 K and without vibrations, dispersion or spin–orbit coupling. The starts are the lowest form and the highest saddle of the lowest path for long-range travel that a search with elastic bands had found in r²SCAN, without strain and with an older build. r²SCAN relaxed the atoms to 0.005 eV/Å without strain, and to 0.01 at each strain of the series. The saddle, to twice those forces, came from a minimum-mode search that tested its curvature and order once but not its ends, and was mostly followed by relaxations across that mode and our own Newton steps along it. HSE06 and PBEsol each moved the atoms again, without strain. Each method has its own lattice and elastic constants, and its cutoff's middle is 570 eV in r²SCAN, 390 eV in HSE06 and 390 eV in PBEsol. Each relaxed cell was searched for lower electronic states, with an open shell's net spin held. A strained one starts from the unstrained structure and magnetic order, so another form may come lower under strain. Dipoles come from the stress less the perfect supercell's, averaged over the defect's own symmetry. Charged formation energies have Kumagai and Oba's correction, with r²SCAN's static permittivity and its slope in the strain. Their dipoles take the band edge's own slope, in place of the program's estimated offset. A barrier is a plain difference of energies.", "known_error": "This kind missed its check against measurements. The main methods missed five measured migration volumes, all small, by 93% of their mean size on average. Only one was in a host with a gap, germanium, where r²SCAN has the right sign but over twice the size. No saddle's anisotropy was checked. A migration volume can depend on the supercell's size, mostly in oxides and Ge. In r²SCAN a larger supercell changed 13 of 77 migration volumes by over 10% and 0.5 Å³, with a median of 19% among those. Ten of them were among the 32 in oxides, and two among the five in Ge.", "definitions": "Strain and stress are positive in tension. The conventional cell's a lies along x and its b in the plane of x and y, and tensors are listed as xx, yy, zz, yz, xz and xy. The elastic dipole is minus the formation energy's slope in the strain, with the atoms' chemical potentials fixed. The relaxation volume is that energy's slope in the pressure, where 1 Å³ is 6.24 meV/GPa. It's the crystal's change of volume at a fixed number of sites. An atom's listed neighbours are only its nearest, and may leave out bonds that are over about a tenth longer. A charged defect's values depend on where its electrons go, and have the Fermi level tied to the valence band's top unless they name the conduction band. Where a strain splits either edge, dipoles and slopes take its mean. The barrier is the saddle's energy over the lowest form's, which needn't lie beside it, and leaves out the defect's formation. The migration dipole is the saddle's less the mean over the lowest form's orientations, and a positive migration volume means that pressure raises the barrier. Under biaxial strain the crystal is a film on the named plane with a free face, and under uniaxial stress a bar along the named direction with free sides, both by linear elasticity. Slopes are for the printed orientation under each equivalent plane or direction. The series takes at each sign the one that lowers the energy most, as if the defect could turn, and does so for the form and the saddle separately, so it gives the easiest copy of this hop, which needn't be enough for long-range travel. The barrier's slopes hold only while a strain splits the lowest form's orientations by less than kT.", "notes": ["This charge needn't be the stable one at a given Fermi level.", "The series changes the barrier by more than the margin at which the search met another form. No such rival was strained, so at the larger strains this needn't be the barrier to travel.", "The test that the saddle is of first order didn't settle."], "host_crystal": {"space_group": "F-43m", "a_b_c_Å": {"r²SCAN": [5.667, 5.667, 5.667], "HSE06": [5.701, 5.701, 5.701], "PBEsol": [5.634, 5.634, 5.634]}, "volume_per_atom_Å3": {"r²SCAN": 22.74, "HSE06": 23.16, "PBEsol": 22.35}, "bulk_modulus_GPa": {"r²SCAN": 65, "HSE06": 62, "PBEsol": 65}, "elastic_constants_in_r²SCAN_GPa": {"C11": 90, "C12": 53, "C44": 41}, "band_gap_eV": {"r²SCAN": 1.88, "HSE06": 2.34, "PBEsol": 1.24}, "gap_under_pressure_meV_per_GPa": {"r²SCAN": 65.7, "HSE06": 72.1, "PBEsol": 60.9}}, "lowest_form": {"charge": 2, "net_spin_μB": 4, "structure_in_r²SCAN": {"point_group_within_0.04_Å": "-42m", "in_words": "One Cr lies between the sites, with 4 Se at 2.71 Å, 4 Zn at 2.72 Å and 2 Se at 2.91 Å. The largest moments, in μB, are 3.66 on Cr.", "nearest_atoms_Å": ["Cr 0.00 0.00 0.00", "Se 0.00 -2.71 0.00", "Se 2.71 0.00 0.00", "Se -2.71 0.00 0.00", "Se 0.00 2.71 0.00", "Zn -1.52 -1.52 1.66", "Zn 1.52 1.52 1.66", "Zn 1.52 -1.52 -1.66", "Zn -1.52 1.52 -1.66", "Se 0.00 0.00 2.91", "Se 0.00 0.00 -2.91"]}, "Bader_charges_and_volumes_in_r²SCAN": "Cr +1.08 e and 12.2 Å³; the perfect host's Se -0.84 e and 30.9 Å³; the perfect host's Zn +0.84 e and 14.6 Å³", "elastic_dipole_eV": {"r²SCAN": [5.9, 5.9, 10.3, 0.0, 0.0, 0.0], "HSE06": [5.6, 5.6, 9.8, 0.0, 0.0, 0.0], "PBEsol": [5.2, 5.2, 9.6, 0.0, 0.0, 0.0]}, "relaxation_volume_Å3": {"r²SCAN": 18.2, "HSE06": 18.0, "PBEsol": 16.4}, "relaxation_volume_with_the_Fermi_level_at_the_conduction_band_Å3": {"r²SCAN": 39.2, "HSE06": 41.1, "PBEsol": 35.9}}, "saddle": {"charge": 2, "net_spin_μB": 4, "structure_in_r²SCAN": {"point_group_within_0.04_Å": "m", "in_words": "One Cr lies between the sites, with 3 Se at 2.40 to 2.45 Å and 3 Zn at 2.67 to 2.70 Å. The host's other largest moves are Zn by 0.36 Å, Zn by 0.36 Å and Zn by 0.31 Å. The largest moments, in μB, are 3.66 on Cr.", "nearest_atoms_Å": ["Cr 0.00 0.00 0.00", "Se 2.19 0.70 -0.70", "Se -0.74 -2.23 -0.69", "Se -0.74 0.69 2.23", "Zn 0.72 -0.91 -2.41", "Zn 0.72 2.41 0.90", "Zn -2.45 -0.81 0.80"]}, "Bader_charges_and_volumes_in_r²SCAN": "Cr +0.99 e and 13.9 Å³", "elastic_dipole_eV": {"r²SCAN": [11.8, 11.1, 11.1, 0.5, -0.6, 0.6], "HSE06": [11.5, 10.9, 10.9, 0.8, -0.7, 0.7], "PBEsol": [10.8, 10.2, 10.2, 0.2, -0.4, 0.4]}, "relaxation_volume_Å3": {"r²SCAN": 27.8, "HSE06": 28.6, "PBEsol": 25.6}, "relaxation_volume_with_the_Fermi_level_at_the_conduction_band_Å3": {"r²SCAN": 48.8, "HSE06": 51.7, "PBEsol": 45.1}}, "hop": {"largest_moves_between_its_ends": "Cr by (-1.4, 1.4, -1.4) Å", "barrier_eV": {"r²SCAN": 0.68, "HSE06": 0.71, "PBEsol": 0.64}, "migration_dipole_eV": {"r²SCAN": [4.4, 3.7, 3.7, 0.5, -0.6, 0.6], "HSE06": [4.5, 3.9, 3.9, 0.8, -0.7, 0.7], "PBEsol": [4.2, 3.6, 3.6, 0.2, -0.4, 0.4]}, "migration_volume_Å3": {"r²SCAN": 9.6, "HSE06": 10.6, "PBEsol": 9.2}, "slopes_of_the_barrier": {"meV_per_%_of_biaxial_strain": {"(0 0 1), (0 1 0)": {"r²SCAN": -37, "HSE06": -39, "PBEsol": -35}, "(1 0 0)": {"r²SCAN": -23, "HSE06": -26, "PBEsol": -21}}, "meV_per_%_of_strain_under_uniaxial_stress": {"[1 1 0], [1 0 -1]": {"r²SCAN": -24, "HSE06": -27, "PBEsol": -21}, "[1 -1 0], [1 0 1]": {"r²SCAN": -13, "HSE06": -13, "PBEsol": -14}, "[0 1 1]": {"r²SCAN": -16, "HSE06": -21, "PBEsol": -12}, "[0 1 -1]": {"r²SCAN": -7, "HSE06": -5, "PBEsol": -9}}}, "classical_rates_with_an_assumed_prefactor_of_1e13_per_s": {"at_400_°C": {"log10_of_hops_per_s": {"r²SCAN": 7.9, "HSE06": 7.7, "PBEsol": 8.2}, "factor_at_1_GPa_of_pressure": {"r²SCAN": 0.36, "HSE06": 0.32, "PBEsol": 0.37}, "range_of_the_methods_in_decades": 0.6}}}, "agreement_of_the_methods": "Each of the defect's volumes and slopes has 3 methods. Of the 11 that aren't close to zero, they agree on every sign, and their range is a median 13% of the largest size.", "series_in_r²SCAN": {"hydrostatic_pressure": {"volume_change_%": [-1.5, 0.0, 1.5], "pressure_GPa": [1.02, 0.0, -0.95], "lowest_form": {"mean_distance_from_Cr_to_its_6_nearest_Se_Å": [2.766, 2.778, 2.79]}, "saddle": {"mean_distance_from_Cr_to_its_3_nearest_Se_Å": [2.425, 2.434, 2.442]}, "barrier_eV": [0.74, 0.68, 0.622]}, "biaxial_strain_on_(0 0 1)_unless_another_is_named": {"strain_%": [-2.0, -1.0, 0.0, 1.0, 2.0], "stress_GPa": [-1.73, -0.84, 0.0, 0.78, 1.52], "volume_change_per_unit_strain": 0.83, "lowest_form": {"plane": ["(0 0 1)", "(0 0 1)", null, "(0 1 0)", "(0 1 0)"], "mean_distance_from_Cr_to_its_6_nearest_Se_Å": [2.766, 2.772, 2.778, 2.786, 2.794]}, "saddle": {"plane": ["(1 0 0)", "(1 0 0)", null, "(0 0 1)", "(0 0 1)"], "mean_distance_from_Cr_to_its_3_nearest_Se_Å": [2.423, 2.427, 2.434, 2.437, 2.438]}, "barrier_eV": [0.856, 0.768, 0.68, 0.678, 0.679]}, "uniaxial_stress_along_[1 1 0]_unless_another_is_named": {"strain_%": [-1.0, 0.0, 1.0], "stress_GPa": [-0.83, 0.0, 0.8], "volume_change_per_unit_strain": 0.42, "lowest_form": {"direction": ["[1 1 0]", null, "[1 0 -1]"], "mean_distance_from_Cr_to_its_6_nearest_Se_Å": [2.775, 2.778, 2.782]}, "saddle": {"direction": ["[0 1 -1]", null, "[1 1 0]"], "mean_distance_from_Cr_to_its_3_nearest_Se_Å": [2.434, 2.434, 2.436]}, "barrier_eV": [0.719, 0.68, 0.673]}}, "run_times": ["r²SCAN relaxation and search for lower states of the perfect supercell, in the DFT code (256 atoms): 510 s on 32 vCPUs (Intel Xeon).", "r²SCAN relaxation and search for lower states, in the DFT code (257 atoms): 2,674 s on 32 vCPUs (AMD EPYC 9755).", "r²SCAN relaxations and searches for lower states under strain of the perfect supercell, in the DFT code, 7 runs (256 atoms): 1,090 to 2,419 s each on 32 vCPUs (AMD EPYC, AMD EPYC 9755, Intel Xeon).", "r²SCAN relaxations and searches for lower states under strain, in the DFT code (257 atoms): 11,104 s on 32 vCPUs (Intel Xeon 6975P-C).", "r²SCAN saddle search and search for lower states, in the DFT code (257 atoms): 18,501 s on 32 vCPUs (Intel Xeon 6975P-C).", "r²SCAN saddle searches and searches for lower states under strain, in the DFT code (257 atoms): 13,092 s on 32 vCPUs (Intel Xeon 6975P-C).", "HSE06 relaxation and search for lower states of the perfect supercell, in the DFT code (256 atoms): 89 s on one H100.", "HSE06 relaxation and search for lower states, in the DFT code (257 atoms): 140 s on one H100.", "HSE06 saddle search and search for lower states, in the DFT code (257 atoms): 225 s on one H100.", "PBEsol relaxation and search for lower states of the perfect supercell, in the DFT code (256 atoms): 365 s on 32 vCPUs (AMD EPYC 9755).", "PBEsol relaxation and search for lower states, in the DFT code (257 atoms): 538 s on 32 vCPUs (Intel Xeon 6975P-C).", "PBEsol saddle search and search for lower states, in the DFT code (257 atoms): 649 s on 32 vCPUs (Intel Xeon 6975P-C)."]}